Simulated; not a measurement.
{"film": "hydrogenated amorphous silicon nitride (SiN:H) with 20% H", "guest": "Tl", "charge": "+1", "method": "Plane-wave PAW DFT in our DFT code, at Γ, in fixed periodic cells with one added atom of the guest. Many starts were proposed by a learned potential, and r²SCAN found every structure here, with a cutoff of 330 eV, coarse grids and a held total spin. Energies are single points at those structures, with a free spin and the program's search for lower electronic states, in r²SCAN, r²SCAN+rVV10 and PBEsol at 570 eV, and in HSE06 and DD-PBE0 at 510 eV. (The cutoffs are smooth, and the program's warnings quote their upper ends, 10% higher.) Another method may prefer another site, spin or path than r²SCAN's. DD-PBE0 is PBE0 with 1/ε∞ of exact exchange, here 0.28. A full shell with a wide gap was tested for a magnetic state only in r²SCAN. There is no spin–orbit coupling, and no thermal or zero-point term. A cell's highest filled and lowest empty Kohn–Sham levels are given where they lie at the guest, shifted for its images, which can put them outside the gap.", "cells": "The film is modelled by 5 periodic cells, with no surface, which were chosen from 12 for a low energy and a wide gap. Each was built from chosen groups, with no dangling bond, by Wooten, Winer and Weaire's bond switching on our own rough springs, at a chosen 2.5 g/cm³, so its chemistry is assumed, and a deposited film has more defects. The learned potential PET-MAD-S 1.6 then relaxed each, with or without a brief anneal, and kept whichever of 40 or more local disturbances lowered it, and r²SCAN+rVV10 relaxed it to zero stress. This record uses 4 of them. Once relaxed, the fourth has one twofold N.", "check_against_measurements": "This has only loose comparisons. r²SCAN's barrier of Cu⁺ is 31% over a tracer's 1.1 eV in a CVD nitride with 16% H (Gupta et al., Appl. Phys. Lett., 1992, where the charge is our assumption). Na⁺'s is nine times a fit to flat-band shifts, whose prefactor is too low for a hop in the bulk. In the method's main check, which it missed, singly charged ions' barriers in SiO₂ and As₂Se₃ were about a quarter too low.", "known_errors": "Cells' barriers scatter by a median 21% of their mean. A missed chain leaves a barrier too high, and a missed site too low. Searched twice as hard from another seed, 11 barriers under 2.8 eV moved by a mean of 7% (37% at worst). Higher ones are usually too high: 11 moved by a mean of 12% (39% at worst), mostly downwards. The RPA, at r²SCAN's structures, differed from 113 full shells' barriers by a mean of 4%, and VASP's r²SCAN from 14 barriers by 1%. In cells four times as large, 9 barriers at charge +1 moved by a mean of 1.4%, and 3 other saddles weren't found again. Real films have rarer and deeper traps, and other defects, than a few small cells do.", "film_alone": {"atoms_in_a_cell": {"Si": 44, "N": 62, "H": 26}, "density_g_per_cm3": 2.55, "r²SCAN_permittivity_at_Γ_as_a_median_of_three_cells": {"static": 6.71, "optical": 3.53}, "gap_at_Γ_eV": {"r²SCAN": 4.3, "r²SCAN+rVV10": 4.19, "PBEsol": 3.71, "HSE06": 5.17, "DD-PBE0": 6.19}, "flaws_summed_over_these_cells": {"N with 4 bonds": 1, "N with 2 bonds": 1}}, "definitions": "A cell's barrier is the highest top on the lowest chain of hops found that takes the guest from its lowest site to a site at least 10 Å away, and counts from the lowest site. The search, in r²SCAN, pulled the guest from the low sites in many directions, ran elastic bands between some of them, converged the saddles that mattered, and relaxed to both sides of each. The other methods were run only at the first site and r²SCAN's one or two highest tops, so they can miss their own highest. It's that atom's own barrier, with no field and no other defect. The charge is the whole cell's, and the barrier has no correction for its images. The film's strain energy is that of its atoms as they stand, with the guest taken away, over the untouched film. Its lasting change compares the last site with the first, each emptied and relaxed. Two of the film's atoms count as bonded up to 0.33 Å over their covalent radii's sum, unless both are Si, Ge, B or P and they share two or more N, O or C neighbours. A bond is listed as broken or made only if their distance also changes by over 0.5 Å, and a metal's contacts with metals, Si or Ge aren't listed.", "this_charge's_mean_energy_over_the_stablest_at_mid-gap_eV": {"r²SCAN": 0.0, "HSE06": 0.0}, "mean_barrier_eV": {"r²SCAN": 2.7, "r²SCAN+rVV10": 2.69, "PBEsol": 2.35, "HSE06": 2.63, "DD-PBE0": 2.63}, "methods_spread_percent_of_r²SCAN's": 13, "methods_agree_on_the_cells'_order": true, "rates": {"about": "log₁₀ of the rate a second of such a move, from each method's mean barrier, with an assumed prefactor of 10¹³ a second, no field, and the film and the charge unchanged. An error of 0.2 eV is 1.5 powers of ten at 400 °C.", "100 °C": {"r²SCAN": -23.5, "r²SCAN+rVV10": -23.3, "PBEsol": -18.7, "HSE06": -22.5, "DD-PBE0": -22.5, "r²SCAN's_slowest_and_fastest_cells": [-31.4, -16.3]}, "400 °C": {"r²SCAN": -7.2, "r²SCAN+rVV10": -7.1, "PBEsol": -4.6, "HSE06": -6.7, "DD-PBE0": -6.7, "r²SCAN's_slowest_and_fastest_cells": [-11.6, -3.2]}}, "by_cell": {"cell 1": {"search": "170 pulls and 4 bands met 36 sites and 11 converged saddles, in 5,012 force calls, of which the last 4,036 gained little or nothing.", "barrier_eV": {"r²SCAN": 2.17, "r²SCAN+rVV10": 2.18, "PBEsol": 1.86, "HSE06": 2.07, "DD-PBE0": 2.07}, "r²SCAN": {"lowest_site": {"film's_bonds_changed": "none", "neighbours_Å": "N 2.74", "guest's_Bader_charge_e": 0.74, "cell's_moment_μB": 0, "film's_strain_energy_eV": 0.47, "atoms_within_3.6_Å_of_the_guest_xyz": "H 1.84 0.50 1.83; H 0.42 0.18 -2.68; N 0.42 -2.60 0.75; H -2.19 -1.50 0.93; N -1.96 1.25 -1.72; N -1.28 2.63 0.58; H -0.47 -2.72 1.22; H -0.50 3.08 0.12; N 0.70 1.14 -2.89; H 2.59 1.53 -1.07; H -2.96 0.58 1.29; N 3.22 -0.86 0.06; Si -2.61 2.16 -0.38; Si 2.94 -0.48 1.74; N -0.88 -2.86 -1.77; Si -0.76 2.05 -2.72; Si 0.52 -3.36 -0.80; H 2.73 2.18 0.66"}, "highest_top": {"distance_from_the_lowest_site_Å": 9.0, "film's_bonds_changed_since_then": "none", "neighbours_Å": "H 2.33, N 2.36, N 2.74", "guest's_Bader_charge_e": 0.65, "cell's_moment_μB": 0, "film's_strain_energy_eV": 1.21, "atoms_within_3.6_Å_of_the_guest_xyz": "H -1.06 1.00 1.82; N 1.62 -0.08 -1.72; H -1.43 1.07 -1.56; H -0.79 -1.18 1.94; H 1.99 0.59 1.76; N -2.67 -0.59 0.20; H 1.74 0.90 -1.95; N 1.26 0.63 2.46; Si 0.27 -0.71 2.86; Si -2.61 0.19 -1.38; Si -2.46 0.63 1.60; Si 2.84 -0.73 -0.67; N 2.19 -2.09 0.17; N 3.39 0.52 0.34"}, "hops": [{"top_eV": 0.75, "neighbours_at_the_top_Å": "H 2.35, N 2.73", "next_site_eV": 0.1, "neighbours_there_Å": "N 2.70", "guest_moves_Å": 5.5, "film's_largest_move_Å": 2.0, "lesser_sites_passed": 4}, {"top_eV": 0.94, "neighbours_at_the_top_Å": "N 2.45, N 2.76, Si 2.97", "next_site_eV": 0.2, "neighbours_there_Å": "H 2.32, N 2.65, N 2.72", "guest_moves_Å": 4.0, "film's_largest_move_Å": 2.1}, {"top_eV": 0.61, "neighbours_at_the_top_Å": "H 2.17, N 2.64, N 2.69", "next_site_eV": 0.39, "neighbours_there_Å": "N 2.57, Si 3.04", "guest_moves_Å": 2.3, "film's_largest_move_Å": 0.8}, {"top_eV": 2.17, "neighbours_at_the_top_Å": "H 2.33, N 2.36, N 2.74", "next_site_eV": 0.34, "neighbours_there_Å": "H 2.35, N 2.72", "guest_moves_Å": 4.6, "film's_largest_move_Å": 0.8}], "film's_bonds_changed_at_the_end": "none", "lasting_change_in_the_film_eV": 0.0}}, "cell 2": {"search": "4 paths that a learned potential proposed, 225 pulls and 5 bands met 65 sites and 16 converged saddles, in 8,235 force calls, of which the last 4,753 gained little or nothing.", "barrier_eV": {"r²SCAN": 3.29, "r²SCAN+rVV10": 3.27, "PBEsol": 2.84, "HSE06": 3.19, "DD-PBE0": 3.21}, "r²SCAN": {"lowest_site": {"film's_bonds_changed": "none", "neighbours_Å": "none (the nearest is H at 2.65)", "guest's_Bader_charge_e": 0.7, "cell's_moment_μB": 0, "film's_strain_energy_eV": 0.56, "atoms_within_3.6_Å_of_the_guest_xyz": "H 2.52 -0.72 -0.37; N -2.71 0.55 -0.25; N -0.43 -2.75 -0.12; H -2.46 1.37 0.30; N 1.31 -1.60 -2.08; N -1.06 1.66 -2.40; H -1.43 -2.77 -0.31; N 3.15 0.02 -0.10; H -1.66 -0.46 2.82; N 1.41 2.72 -1.29; H -1.07 3.18 -0.37; N 2.31 -0.98 2.27; Si -2.59 0.91 -1.98; Si 2.99 0.49 1.54; H -0.32 2.54 2.25; N 2.29 2.14 1.44; H 2.31 -1.76 -1.90; Si -0.34 3.10 -1.63; Si 0.52 -3.09 -1.59; H 1.66 -0.83 3.03"}, "highest_top": {"distance_from_the_lowest_site_Å": 7.9, "film's_bonds_changed_since_then": "none", "neighbours_Å": "N 2.42, N 2.50, N 2.63, Si 2.93", "guest's_Bader_charge_e": 0.64, "cell's_moment_μB": 0, "highest_filled_level": {"over_the_film's_valence_edge_eV": 0.4, "share_on_the_guest": 0.28}, "film's_strain_energy_eV": 1.97, "atoms_within_3.6_Å_of_the_guest_xyz": "N -0.38 -2.25 -0.80; N 1.82 1.64 0.51; H 0.49 -2.12 -1.30; N -1.68 0.52 -1.96; H 2.37 1.24 -0.25; H -2.39 0.17 -1.30; N -0.52 0.51 2.67; N 1.72 -2.09 0.87; N -2.03 1.98 0.22; Si 0.11 -2.80 0.83; Si -1.28 1.91 1.81; Si -1.42 2.17 -1.53; Si 0.85 2.99 0.11; N 0.22 2.77 -1.45; H 1.07 0.72 -2.96; N -0.82 -2.36 2.24; Si -0.08 -1.10 3.25; H 0.09 1.07 3.29; N -0.08 3.18 1.59"}, "hops": [{"top_eV": 1.37, "neighbours_at_the_top_Å": "Si 3.10", "next_site_eV": 0.83, "neighbours_there_Å": "N 2.67, N 2.73", "guest_moves_Å": 0.5, "film's_largest_move_Å": 3.4}, {"top_eV": 1.67, "neighbours_at_the_top_Å": "H 2.31", "next_site_eV": 1.02, "neighbours_there_Å": "H 2.32, N 2.53, N 2.54", "guest_moves_Å": 2.3, "film's_largest_move_Å": 2.0}, {"top_eV": 1.67, "neighbours_at_the_top_Å": "H 2.14, H 2.30, N 2.64", "next_site_eV": 0.37, "neighbours_there_Å": "N 2.71", "guest_moves_Å": 3.8, "film's_largest_move_Å": 1.8, "lesser_sites_passed": 1}, {"top_eV": 0.56, "neighbours_at_the_top_Å": "N 2.73", "next_site_eV": 0.34, "neighbours_there_Å": "N 2.68", "guest_moves_Å": 0.5, "film's_largest_move_Å": 2.0}, {"top_eV": 3.29, "neighbours_at_the_top_Å": "N 2.42, N 2.50, N 2.63, Si 2.93", "next_site_eV": 0.2, "neighbours_there_Å": "N 2.73, N 2.74", "guest_moves_Å": 5.1, "film's_largest_move_Å": 1.6, "lesser_sites_passed": 3}, {"top_eV": 1.61, "neighbours_at_the_top_Å": "H 2.31, N 2.51, N 2.58", "next_site_eV": 0.59, "neighbours_there_Å": "H 2.27", "guest_moves_Å": 5.2, "film's_largest_move_Å": 1.5, "lesser_sites_passed": 2}], "film's_bonds_changed_at_the_end": "none", "lasting_change_in_the_film_eV": -0.15}}, "cell 3": {"search": "123 pulls and 7 bands met 36 sites and 13 converged saddles, in 5,822 force calls, of which the last 3,880 gained little or nothing.", "barrier_eV": {"r²SCAN": 2.75, "r²SCAN+rVV10": 2.71, "PBEsol": 2.35, "HSE06": 2.73, "DD-PBE0": 2.73}, "r²SCAN": {"lowest_site": {"film's_bonds_changed": "none", "neighbours_Å": "none (the nearest is H at 2.41)", "guest's_Bader_charge_e": 0.72, "cell's_moment_μB": 0, "film's_strain_energy_eV": 0.56, "atoms_within_3.6_Å_of_the_guest_xyz": "H 1.51 -1.85 -0.28; H -1.17 0.03 2.25; H 1.24 1.29 -1.90; H -1.85 -1.71 -1.09; N -2.45 -0.89 -1.09; N 1.50 2.04 -1.25; N -1.17 2.55 -0.37; H -1.07 2.63 0.64; H 0.41 0.95 2.91; H -0.21 -1.82 -2.50; Si -2.07 -1.13 2.33; N -1.42 -2.59 1.58; Si 0.21 3.28 -1.19; H 3.19 0.03 1.60"}, "highest_top": {"distance_from_the_lowest_site_Å": 4.6, "film's_bonds_changed_since_then": "none", "neighbours_Å": "H 2.28, N 2.38, N 2.53, N 2.63, Si 2.75, Si 2.83", "guest's_Bader_charge_e": 0.61, "cell's_moment_μB": 0, "highest_filled_level": {"over_the_film's_valence_edge_eV": -0.11, "share_on_the_guest": 0.25}, "film's_strain_energy_eV": 1.42, "atoms_within_3.6_Å_of_the_guest_xyz": "H -1.15 -0.79 1.79; N -1.77 1.58 0.14; H -1.82 1.29 1.11; N 2.12 0.07 1.38; N -2.45 -0.82 -0.49; Si 2.56 0.98 -0.10; N -0.20 -2.19 -1.74; N 2.26 0.22 -1.67; Si 1.24 -1.21 -2.24; H 2.40 -0.91 1.40; Si -2.55 -1.00 1.24; N 0.59 2.01 2.23; Si -2.84 0.80 -0.99; H 0.06 -3.02 -1.21; Si -1.95 -1.88 -1.81; N 2.02 2.68 -0.03; Si 1.68 0.84 2.90; N -2.17 1.50 -2.44"}, "hops": [{"top_eV": 2.75, "neighbours_at_the_top_Å": "H 2.28, N 2.38, N 2.53, N 2.63, Si 2.75, Si 2.83", "next_site_eV": 0.22, "neighbours_there_Å": "N 2.73", "guest_moves_Å": 7.7, "film's_largest_move_Å": 1.7, "lesser_sites_passed": 3}, {"top_eV": 0.68, "neighbours_at_the_top_Å": "H 2.28, N 2.47, N 2.62", "next_site_eV": 0.05, "neighbours_there_Å": "H 2.25, N 2.63", "guest_moves_Å": 3.3, "film's_largest_move_Å": 0.5}], "film's_bonds_changed_at_the_end": "none", "lasting_change_in_the_film_eV": 0.04}}, "cell 4": {"search": "243 pulls and 8 bands met 57 sites and 15 converged saddles, in 7,413 force calls, of which the last 3,729 gained little or nothing.", "barrier_eV": {"r²SCAN": 2.59, "r²SCAN+rVV10": 2.6, "PBEsol": 2.36, "HSE06": 2.53, "DD-PBE0": 2.53}, "r²SCAN": {"lowest_site": {"film's_bonds_changed": "none", "neighbours_Å": "N 2.51", "guest's_Bader_charge_e": 0.69, "cell's_moment_μB": 0, "film's_strain_energy_eV": 0.46, "atoms_within_3.6_Å_of_the_guest_xyz": "N 1.66 -1.33 -1.33; N 0.22 -2.56 1.17; N 0.38 2.33 -1.76; H 0.03 1.69 -2.47; N -2.92 0.69 -0.67; N 2.98 -0.09 0.86; N -1.32 2.80 0.63; H -0.75 -2.88 1.12; H 2.03 2.36 0.96; Si 0.30 -1.80 2.75; Si 3.01 -1.35 -0.30; H -1.54 0.23 -2.93; H -3.37 -0.16 -0.34; N 1.47 -0.52 3.01; Si -2.79 1.85 0.64; N -0.52 1.54 3.05; N -1.30 -1.09 3.02; Si -0.97 3.20 -1.07; Si 3.16 1.56 0.43"}, "highest_top": {"distance_from_the_lowest_site_Å": 10.3, "film's_bonds_changed_since_then": {"made": {"Si–N": 1}}, "neighbours_Å": "H 1.93, N 2.52, N 2.62", "guest's_Bader_charge_e": 0.65, "cell's_moment_μB": 0, "film's_strain_energy_eV": 1.25, "atoms_within_3.6_Å_of_the_guest_xyz": "H -0.91 0.05 -1.71; N 1.33 1.85 1.09; N 0.59 -0.95 2.37; H -1.19 -2.37 0.19; H 1.47 -0.72 -2.17; H 1.94 1.91 0.28; N 1.47 -2.48 0.21; Si 1.60 0.60 2.34; N -1.15 -0.16 -2.66; N 2.33 -0.55 -1.65; N -2.50 1.62 -0.22; N -2.50 -0.54 1.76; Si -0.05 -3.09 -0.43; N -1.24 2.07 2.04; Si -2.63 1.23 1.42; Si 0.03 3.03 1.21; Si -1.18 -0.99 2.95; H -3.14 1.07 -0.79; Si 1.54 -2.44 1.96; Si 2.76 -2.02 -0.84"}, "hops": [{"top_eV": 0.82, "neighbours_at_the_top_Å": "N 2.57", "next_site_eV": 0.16, "neighbours_there_Å": "N 2.65", "guest_moves_Å": 4.5, "film's_largest_move_Å": 1.6, "lesser_sites_passed": 2}, {"top_eV": 2.52, "neighbours_at_the_top_Å": "H 2.20, N 2.38, N 2.67", "next_site_eV": 1.54, "neighbours_there_Å": "H 2.27, N 2.59", "guest_moves_Å": 6.2, "film's_largest_move_Å": 1.5, "lesser_sites_passed": 2}, {"top_eV": 2.59, "neighbours_at_the_top_Å": "H 1.93, N 2.52, N 2.62", "next_site_eV": 1.93, "neighbours_there_Å": "N 2.47, N 2.74, N 2.74", "guest_moves_Å": 2.4, "film's_largest_move_Å": 2.0, "lesser_sites_passed": 2}], "film's_bonds_changed_at_the_end": {"made": {"Si–N": 1}}, "lasting_change_in_the_film_eV": 0.1}}}, "doubts": ["Some of these results are doubtful; see the notes after them."], "notes_on_the_results": {"doubts": ["At the lowest site in cell 4, the guest binds to or undoes a flaw of the cell's own (N with 2 bonds), which may hold some of the charge, and may be rarer in a real film."]}, "run_times": ["further relaxations at one charge, in r²SCAN at the searches' cutoff, in our DFT code, 4 runs (133 atoms): 620 to 785 s each on 8 vCPUs (AMD EPYC 9755).", "a stretch of the search for hops, in r²SCAN at the searches' cutoff, in our DFT code, 8 runs (133 atoms): 1,226 to 7,432 s each on 16 vCPUs (AMD EPYC, Intel Xeon).", "single points in r²SCAN, with the search for lower states, in our DFT code, 13 runs (132 to 133 atoms): 33 to 670 s each on 8 vCPUs (AMD EPYC, Intel Xeon).", "single points in r²SCAN, then r²SCAN+rVV10, then PBEsol, with the search for lower states, in our DFT code, 9 runs (133 atoms): 52 to 183 s each on 8 vCPUs (AMD EPYC, Intel Xeon).", "single points in HSE06, then DD-PBE0, with the search for lower states, in our DFT code, 5 runs (133 atoms): 106 to 235 s each on 16 vCPUs (AMD EPYC, Intel Xeon).", "relaxations of the film with the guest taken out, in r²SCAN at the searches' cutoff, in our DFT code, 4 runs (132 atoms): 272 to 1,185 s each on 4 vCPUs (Intel Xeon).", "searches for saddles and their ends with a learned potential, and not DFT, 2 runs (133 atoms): 80 to 87 s each on one shared H100.", "saddles from proposed paths, in r²SCAN at the searches' cutoff, in our DFT code (133 atoms): 2,727 s on 8 vCPUs (Intel Xeon).", "single points in HSE06, then DD-PBE0, with the search for lower states, in our DFT code, 4 runs (133 atoms): 14 to 16 s each on one H100."]}